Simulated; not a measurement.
{"material": "amorphous Hf₅₁Al₃₀La₁₉ oxide", "family": "amorphous high-κ oxides", "design": {"base": "Hf", "second": "La", "second_percent": 19, "third": "Al", "third_percent": 30, "fourth": null, "fourth_percent": 0, "nitrogen": 0}, "nominal_atomic_percent": {"Al": 10.89, "Hf": 18.51, "La": 6.9, "O": 63.7}, "method": "One cell of this glass, which learned potentials quenched from the melt and DFT then relaxed. One cell's values scatter about the glass's. Springs kept the hot anions from pairing. So fast a quench leaves more disorder than a real glass has, and the composition may really crystallise or unmix. VASP then calculated the cells in r²SCAN+rVV10 at one k-point, without spin. A cell counts as relaxed if no force is over 0.15 eV/Å. A learned potential proposes how the ions follow a strain or a field, and directions in which it slides are pinned. That can leave one cell's modulus a fifth too high. The moduli are Voigt's averages, an upper bound. Neighbours are counted within 1.32 times the cation's usual distance to its three nearest anions, and their means are over the cations. The mean bond length averages each kind of bond's median. The formation energy is from the elements' crystals and molecules, whose runs had their own cutoff and k-meshes, with no correction. The electrons' responses are plain r²SCAN's. The spectrum is of independent electrons on a finer mesh, with the empty bands raised by HSE06's shift. Tauc's line is fitted where α is 30,000 to 200,000 per cm, and no gap is given where it ends well below the cells' lowest transitions. The index is at 633 nm, from ε∞ in a finite field, with that spectrum's dispersion.", "check_against_measurements": {"summary": "Against measurements on dense films and bulk glasses of oxides and oxynitrides, this method's mean error, and its root-mean-square error in a change, were: density 1% low and 5% (45 cases); Young's modulus 18% low and 21% (29 cases); index 1% high and 3% (34 cases); dielectric constant κ 3% low and 37% (76 cases); Tauc gap 13% low and 23% (31 cases, and 1 with no value). Over amorphous materials of all sorts, they were 1% high and 2% for 50 bond lengths, and 1% high and 13% for 53 coordination numbers. No formation energy or thermal conductivity was compared.", "properties": {"density": {"bar": "met", "least_change_taken_as_resolved": "12%"}, "Young's modulus": {"bar": "missed, with an error in a change of 21% (23% among films), against a bar of 11% and 64% for predicting no change", "least_change_taken_as_resolved": "26%"}, "refractive index": {"bar": "missed, with an error in a change of 4.1% among films, against a bar of 3.5% and 19% for predicting no change", "least_change_taken_as_resolved": "7%"}, "dielectric constant κ": {"bar": "missed, with an error in a change of 37% (45% among films), against a bar of 15% and 90% for predicting no change", "least_change_taken_as_resolved": "57%"}, "Tauc gap": {"bar": "missed, with an error in a change of 23%, against a bar of 9% and 39% for predicting no change", "least_change_taken_as_resolved": "26%"}, "mean bond length": {"bar": "missed, with an error in a change of 2.7% among films, against a bar of 2% and 22% for predicting no change", "least_change_taken_as_resolved": "4%"}, "mean coordination number": {"bar": "missed, with an error in a change of 13% (15% among films), against a bar of 10% and 69% for predicting no change", "least_change_taken_as_resolved": "17%"}}}, "atoms_in_the_cell": {"Al": 11, "Hf": 18, "La": 7, "O": 63}, "density_g_per_cm3": 7.131, "youngs_modulus_gpa": 114.001, "mean_coordination": 5.972, "mean_bond_length_angstrom": 2.145, "formation_energy_ev_per_atom": -3.594, "bulk_modulus_gpa": 107.479, "shear_modulus_gpa": 43.077, "failures": [], "structure_from_the_learned_potential": {"cubic_cell_side_angstrom": 10.899, "positions_angstrom": {"Al": [[7.586, 1.741, 0.202], [10.124, 0.251, 4.169], [8.731, 8.089, 4.423], [10.713, 4.755, 1.715], [4.341, 9.325, 3.954], [4.594, 5.672, 1.57], [4.859, 6.131, 7.411], [10.044, 5.017, 4.374], [4.03, 8.797, 0.833], [3.225, 8.416, 6.681], [7.747, 9.256, 10.381]], "Hf": [[9.249, 3.561, 9.313], [5.557, 7.099, 9.97], [2.026, 6.893, 4.159], [1.94, 10.759, 2.206], [5.829, 3.728, 9.873], [6.436, 9.481, 6.724], [2.251, 3.688, 0.363], [2.133, 2.648, 8.586], [0.046, 9.238, 6.388], [4.834, 2.275, 2.288], [7.876, 2.246, 3.533], [0.809, 7.335, 0.977], [8.558, 0.311, 8.576], [6.775, 2.373, 7.022], [10.593, 1.779, 1.0], [5.263, 4.543, 4.396], [10.621, 2.088, 6.489], [6.935, 10.03, 2.69]], "La": [[0.906, 6.331, 8.199], [7.712, 5.885, 1.863], [0.862, 10.227, 9.605], [8.161, 6.303, 7.114], [4.776, 0.421, 9.553], [1.88, 3.361, 4.085], [3.205, 0.647, 6.125]], "O": [[1.971, 4.527, 9.424], [9.318, 9.745, 9.837], [8.634, 1.929, 1.674], [9.679, 5.317, 8.524], [4.918, 9.208, 2.286], [0.343, 0.963, 2.951], [6.398, 3.667, 2.797], [4.885, 5.365, 8.985], [7.014, 9.794, 8.786], [10.083, 9.27, 4.532], [6.847, 1.578, 9.264], [4.166, 2.796, 4.243], [10.283, 3.849, 0.174], [7.33, 7.574, 10.739], [3.212, 5.279, 4.425], [0.299, 10.706, 0.848], [7.323, 0.37, 6.749], [3.008, 1.513, 1.887], [9.02, 6.36, 4.769], [3.29, 6.864, 7.428], [7.205, 10.481, 0.685], [1.047, 7.37, 5.728], [5.701, 5.485, 6.069], [4.457, 9.639, 7.087], [10.072, 7.884, 7.5], [9.379, 1.816, 4.859], [7.701, 3.607, 10.71], [6.19, 1.055, 3.095], [6.884, 3.19, 5.217], [9.986, 6.45, 1.383], [4.884, 1.866, 7.36], [4.898, 8.971, 10.218], [5.864, 5.369, 0.35], [1.721, 8.231, 2.574], [9.281, 4.246, 2.959], [0.555, 0.408, 5.476], [3.052, 10.523, 3.916], [7.062, 4.054, 8.225], [9.257, 1.479, 10.187], [3.569, 8.097, 4.939], [1.916, 2.553, 6.531], [3.863, 2.873, 9.93], [5.794, 2.043, 0.527], [1.484, 5.536, 0.985], [8.482, 0.069, 3.447], [0.143, 2.788, 8.382], [10.278, 10.864, 7.596], [5.475, 6.061, 3.018], [5.861, 9.757, 4.685], [3.947, 7.043, 0.69], [1.86, 9.377, 7.198], [0.892, 3.273, 1.968], [7.832, 8.206, 2.927], [2.745, 9.913, 0.54], [1.349, 2.003, 10.533], [2.658, 0.687, 8.535], [3.792, 4.12, 1.688], [6.052, 7.407, 7.945], [1.009, 7.868, 10.022], [8.828, 2.272, 7.584], [7.822, 8.342, 5.915], [0.613, 5.506, 3.48], [10.728, 3.979, 5.594]]}}, "structure_relaxed_by_dft": {"cubic_cell_side_angstrom": 10.853, "positions_angstrom": {"Al": [[7.584, 1.928, 0.171], [10.049, 0.155, 4.125], [8.698, 7.97, 4.387], [10.655, 4.765, 1.688], [4.267, 9.291, 3.989], [4.491, 5.622, 1.544], [4.869, 6.152, 7.236], [10.0, 4.959, 4.34], [3.976, 8.739, 0.834], [3.184, 8.49, 6.755], [7.668, 9.107, 10.326]], "Hf": [[9.275, 3.568, 9.203], [5.419, 6.976, 9.864], [2.006, 6.88, 4.202], [1.937, 10.71, 2.259], [5.749, 3.638, 9.656], [6.392, 9.396, 6.72], [2.206, 3.674, 0.355], [2.192, 2.653, 8.511], [0.007, 9.172, 6.368], [4.808, 2.249, 2.259], [7.8, 2.111, 3.52], [0.763, 7.358, 1.054], [8.492, 0.304, 8.584], [6.876, 2.49, 6.969], [10.55, 1.759, 1.01], [5.271, 4.554, 4.33], [10.621, 1.961, 6.422], [6.851, 9.854, 2.692]], "La": [[0.977, 6.455, 8.255], [7.637, 5.683, 1.668], [0.896, 10.27, 9.554], [8.194, 6.348, 7.17], [4.793, 0.327, 9.629], [1.902, 3.348, 4.019], [3.663, 0.94, 6.038]], "O": [[1.976, 4.516, 9.346], [9.227, 9.724, 9.856], [8.573, 1.927, 1.657], [9.809, 5.28, 8.422], [4.818, 9.08, 2.334], [0.323, 0.975, 2.967], [6.36, 3.601, 2.734], [4.922, 5.272, 8.74], [6.952, 9.747, 8.764], [10.061, 9.135, 4.445], [6.85, 1.634, 9.244], [4.206, 2.763, 4.282], [10.238, 3.846, 0.151], [7.244, 7.389, 10.532], [3.232, 5.296, 4.457], [0.326, 10.63, 0.89], [7.08, 0.435, 6.767], [2.932, 1.568, 1.953], [9.011, 6.282, 4.858], [3.321, 6.9, 7.434], [6.995, 10.172, 0.715], [0.975, 7.295, 5.751], [5.79, 5.536, 5.942], [4.406, 9.724, 7.089], [9.979, 7.895, 7.577], [9.252, 1.67, 4.887], [7.646, 3.708, 10.628], [6.1, 0.974, 3.106], [6.889, 3.199, 5.132], [9.893, 6.447, 1.357], [4.948, 2.427, 7.557], [4.82, 8.859, 10.142], [5.645, 5.243, 0.245], [1.783, 8.261, 2.602], [9.24, 4.252, 2.897], [0.499, 0.268, 5.441], [3.083, 10.588, 3.986], [7.27, 4.118, 8.164], [9.223, 1.512, 10.147], [3.468, 8.126, 5.014], [1.98, 2.465, 6.429], [3.812, 2.877, 10.014], [5.794, 1.994, 0.529], [1.436, 5.547, 0.952], [8.428, 10.848, 3.356], [0.203, 2.705, 8.296], [10.202, 10.805, 7.583], [5.469, 6.019, 2.922], [5.801, 9.673, 4.711], [3.85, 6.991, 0.661], [1.726, 9.177, 7.396], [0.845, 3.269, 1.949], [7.759, 8.061, 2.919], [2.867, 10.043, 0.553], [1.327, 1.975, 10.469], [2.798, 0.718, 8.457], [3.671, 4.101, 1.804], [5.991, 7.449, 7.834], [1.048, 7.942, 10.095], [8.842, 2.217, 7.541], [7.868, 8.39, 5.888], [0.606, 5.528, 3.446], [10.72, 3.812, 5.442]]}}, "run_times": ["melt and quench on the learned potential PET-MAD-S 1.6 (with VASP's single points, to correct its pressure), 6 runs (99 to 102 atoms): 6,012 to 7,944 s each on 4 vCPUs (AMD EPYC).", "r²SCAN+rVV10 relaxation in VASP, 6 runs (99 to 102 atoms): 480 to 1,044 s each on 16 vCPUs (AMD EPYC).", "r²SCAN response to a field in VASP, 4 runs (99 to 102 atoms): 1,611 to 2,653 s each on 16 vCPUs (AMD EPYC, Intel Xeon).", "r²SCAN+rVV10 force constants in VASP, 4 runs (99 to 102 atoms): 883 to 1,594 s each on 16 vCPUs (AMD EPYC, Intel Xeon).", "r²SCAN+rVV10 elastic constants in VASP, 6 runs (99 to 102 atoms): 1,042 to 3,255 s each on 16 vCPUs (AMD EPYC, Intel Xeon).", "HSE06 levels in VASP, 4 runs (99 to 102 atoms): 264 to 452 s each on 16 vCPUs (AMD EPYC, Intel Xeon).", "r²SCAN optical spectrum in VASP, 4 runs (99 to 102 atoms): 811 to 1,057 s each on 16 vCPUs (AMD EPYC, Intel Xeon)."]}